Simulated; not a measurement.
{"formula": "Rb2CdSnBr6", "space_group": "R-3", "property": "refractive index and optical absorption", "method": {"name": "r²SCAN+rVV10 by independent particles, moved to HSE06's gap, without excitons, local fields, phonons or spin–orbit coupling", "program": "dft", "known_error": "In our tests on 54 crystals with direct gaps over 1.2 eV, it missed the refractive index measured below the gap by 3% on average, while Abbe numbers were about a quarter too high, and absorption near the edge was often only half the measured."}, "notes": ["The onsets share the error of HSE06's gap. In our tests on 31 oxides and halides of Zn, Cd, Ga, In, Ge, Sn or Sb, HSE06's gap was nearly always narrower than the measured one, by 0.55 eV on average.", "Coordinates of k are in the reciprocal axes of the conventional cell.", "The remaining notes are on the crystal's structure and ground state.", "The gap of a halide in r²SCAN+rVV10 is typically 25 to 35% too narrow, by our tests."], "caution": "Some of these results are doubtful; see the notes after them.", "structure": {"cell": {"a": 7.987, "c": 18.661}, "sites": [["Rb", "6c", 0, 0, 0.2458], ["Cd", "3a", 0, 0, 0], ["Sn", "3b", 0, 0, 0.5], ["Br", "18f", 0.0128, 0.4349, 0.7492]], "relaxed_in": "r²SCAN+rVV10", "starting_structure": "a calculated one from the Alexandria database"}, "values": {"refractive_index_at_long_wavelengths": 2.04, "electronic_permittivity": 4.15, "refractive_index_at_589_nm": 2.19, "refractive_index_at_589_nm_by_polarisation": {"across c": 2.21, "along c": 2.15}, "birefringence_at_long_wavelengths": 0.041, "birefringence_at_589_nm": 0.051, "abbe_number": null, "onset_of_direct_absorption_at_1_per_μm_eV": 2.93, "onset_above_band_gap_eV": 0.66, "onset_of_direct_absorption_at_10_per_μm_eV": 2.96, "direct_absorption_at_589_nm_per_μm": 0, "efficiency_of_an_ideal_solar_cell_0.5_μm_thick_by_direct_absorption_percent": 4.0}, "ground_state": {"method": "r²SCAN+rVV10", "program": "dft", "energy_above_hull_meV_per_atom": 39, "magnetic_order": "none"}, "notes_on_the_results": {"notes": ["Every transition is moved up by 0.45 eV, which makes the least direct gap 2.93 eV, as in HSE06. The band gap in HSE06 is 2.28 eV, and without phonons nothing is absorbed between the two.", "The transition across r²SCAN+rVV10's least direct gap, at the zone-boundary point k = (0.5, 0, 0.5), is allowed: its Kane energy 2|p|²/m is 2.48 eV, as a mean over polarisations (3.3 across c and 0.92 along c).", "Up to 10 eV, the mean ε₂, smoothed by 0.1 eV, has peaks of 4.4 at 3.2 eV, 4.6 at 4.6 eV, 4.4 at 5.8 eV and 5.5 at 8.8 eV.", "The mean index rises by 0.1822 from 656 to 486 nm, for an Abbe number of 6.5, which doesn't count, since with phonons the crystal would absorb some of that light across its indirect gap.", "Sunlight (AM1.5G) offers 9.3 mA/cm² above the band gap of 2.28 eV, of which a film 500 nm thick on a mirror, with no reflection at its front, absorbs 2.2 by direct transitions. With only the radiative loss of a perfect absorber with that gap, a film's efficiency would be 4.0%. With so indirect a gap a real film also absorbs with a phonon's help, as silicon does, and could be far more efficient."]}, "run_times": {"this_property": ["HSE06 single point with band energies, 2 runs (10 atoms, 3×3×3 k-mesh): 6 s (bands at 1 k-point) and 9 s (bands at 3 k-points) on 16 vCPUs (AMD EPYC).", "r²SCAN+rVV10 single point with independent-particle optics (10 atoms, 4×4×4 k-mesh, 106 bands, k·p interpolation between the k-points): 58 s on 4 vCPUs (AMD EPYC).", "r²SCAN+rVV10 single point with independent-particle optics (10 atoms, 4×4×4 k-mesh, 1 k-point for the optics, 21 empty bands): 26 s on 4 vCPUs (AMD EPYC).", "Together these used 9.6 vCPU-minutes."]}}